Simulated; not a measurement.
{"formula": "C15H18INO", "space_group": "P-1", "property": "effective masses", "method": {"name": "r²SCAN+rVV10 without spin–orbit coupling or phonons, as the bare bands' conductivity masses, averaged over each edge's carriers at 300 K", "program": "The DFT code and BoltzTraP2 26.3.1"}, "notes": ["A carrier's mass is the harmonic mean over directions.", "The distance to the next band is the least at one k-point, among the states within 0.1 eV of the edge.", "A density-of-states mass gives the effective density of states at 300 K, and can lie under the conductivity mass where a band isn't parabolic.", "Coordinates of k are in the reciprocal axes of the conventional cell.", "The remaining notes are on the crystal's structure and ground state.", "In a crystal of molecules, the gap in r²SCAN+rVV10 was typically 35 to 45% narrower than by G₀W₀ in our tests."], "values": {"electron_mass_mₑ": 19, "electron_masses_by_direction_mₑ": {"at 6° from [01−1]": 12, "at 9° from [1−1−1]": 23, "at 15° from [111]": 38}, "electron_density_of_states_mass_mₑ": 9.0, "effective_density_of_conduction_states_at_300_K_per_cm3": 6.7e+20, "conduction_bottom_at": "zone-boundary point k = (0.5, −0.5, 0)", "distance_to_the_next_conduction_band_eV": 0.47, "hole_mass_mₑ": 5.0, "hole_masses_by_direction_mₑ": {"at 14° from the normal to the ac plane": 2.6, "at 12° from [101]": 7.7, "at 23° from [10−1]": 12}, "hole_density_of_states_mass_mₑ": 4.5, "effective_density_of_valence_states_at_300_K_per_cm3": 2.4e+20, "valence_top_at": "zone-boundary point k = (0.5, −0.5, 0.5)", "distance_to_the_next_valence_band_eV": 0.14}, "structure": {"cell": {"a": 8.474, "b": 8.888, "c": 9.785, "alpha": 114.07, "beta": 93.49, "gamma": 98.1}, "sites": [["C", "2i", 0.0367, 0.1484, 0.2837], ["C", "2i", 0.0447, 0.783, 0.3354], ["C", "2i", 0.0994, 0.7923, 0.7743], ["C", "2i", 0.1267, 0.6904, 0.3891], ["C", "2i", 0.1276, 0.9018, 0.2929], ["C", "2i", 0.1333, 0.2187, 0.689], ["C", "2i", 0.1412, 0.1357, 0.8006], ["C", "2i", 0.1568, 0.2596, 0.9661], ["C", "2i", 0.2436, 0.3887, 0.7411], ["C", "2i", 0.2429, 0.5029, 0.9068], ["C", "2i", 0.2929, 0.9183, 0.2947], ["C", "2i", 0.2952, 0.7149, 0.4019], ["C", "2i", 0.2853, 0.4139, 1.0045], ["C", "2i", 0.3759, 0.8288, 0.354], ["C", "2i", 0.386, 0.6098, 0.4526], ["H", "2i", 0.0408, 0.2996, 0.9878], ["H", "2i", 0.062, 0.5982, 0.4215], ["H", "2i", 0.054, 0.6676, 0.7655], ["H", "2i", 0.1485, 0.8753, 0.8911], ["H", "2i", 0.1236, 0.5354, 0.9262], ["H", "2i", 0.1665, 0.1335, 0.5813], ["H", "2i", 0.18, 0.1954, 0.0377], ["H", "2i", 0.1973, 0.7848, 0.7054], ["H", "2i", 0.2112, 0.4465, 0.6664], ["H", "2i", 0.2378, 0.0633, 0.782], ["H", "2i", 0.2944, 0.4972, 0.1242], ["H", "2i", 0.3268, 0.6208, 0.9384], ["H", "2i", 0.336, 0.5905, 0.5456], ["H", "2i", 0.3762, 0.4844, 0.3614], ["H", "2i", 0.3668, 0.3685, 0.7251], ["H", "2i", 0.403, 0.377, 0.9841], ["H", "2i", 0.5056, 0.8444, 0.3584], ["H", "2i", 0.5127, 0.666, 0.4887], ["O", "2i", 0.1583, 0.245, 0.3615], ["N", "2i", 0.0173, 0.9786, 0.2418], ["I", "2i", 0.4195, 0.0409, 0.1802]], "relaxed_in": "r²SCAN+rVV10", "starting_structure": "a measured one from the Crystallography Open Database"}, "ground_state": {"method": "r²SCAN+rVV10", "program": "dft", "energy_above_hull_meV_per_atom": 158, "magnetic_order": "none"}, "notes_on_the_results": {"notes": ["The remaining notes are on the crystal's structure and ground state.", "Its volume ends 6% smaller than in the measured structure from which it began. The calculation leaves out thermal and zero-point expansion."], "on_the_method": {"known_error": "We have no test on crystals of molecules or on bands as narrow as its electrons' and holes', whose masses depend strongly on the functional, and whose real carriers often hop as small polarons."}}, "run_times": {"this_property": ["r²SCAN+rVV10 single point with band energies, 4 runs (72 atoms, 18 k-points): from 36 s (bands at 50 k-points) to 1.8 min (bands at 320 k-points) on 16 vCPUs (Intel Xeon), summing to 4.8 min.", "BoltzTraP2, band interpolation and Boltzmann transport (72 atoms, 4 bands, 303 irreducible k-points): 4 s on 4 vCPUs (AMD EPYC).", "Together these used 77 vCPU-minutes."]}}